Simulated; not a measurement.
{"title": "Sc dissolved in C49 TiSi₂", "series": ["Guests in C49 TiSi₂, on the Si site", "Guests in C49 TiSi₂, on the Ti site", "Sc in silicides, on a metal's site", "Sc in silicides, on a non-metal's site"], "method": "Plane-wave PAW DFT in our DFT code, in a neutral periodic cell of the ideal crystal, of fixed size, at 0 K, with no zero-point energy or spin–orbit coupling. The learned potential PET-OMat-S 1.0 proposed starting structures, and gives none of the values. r²SCAN relaxed them with quicker settings: a 2×2×2 k-mesh, a smearing of 0.2 eV, coarser grids, larger cores for a host's late metals, and plane waves that fade out around 390 eV. r²SCAN's energies are single points at those structures, on a 5×5×5 mesh (interpolated from a coarser one) with that cutoff at 390 eV and a search for lower electronic and magnetic states, and are extrapolated from a smearing of 0.1 eV to none. PBEsol, RPBE and optB86b-vdW gave single points on the coarse mesh, with spin only where r²SCAN has moments and with those structures stretched to each one's own lattice, and take r²SCAN's correction for the mesh.", "definitions": "A solution energy is that of putting one guest atom in the crystal, and is positive where that costs energy. The guest comes from hexagonal close-packed Sc. A removed host atom goes to a reservoir at either of two limits. Each is where the host meets that pure element (hexagonal close-packed Ti; diamond-cubic Si) or, if that comes first, where the other element's vacancies cost nothing. Each method has its own limits, which are named as in r²SCAN. These are outer bounds, which ignore antisites, the host's other compounds and any that the guest would form. A relaxation volume is by how much the defect would swell the crystal at a fixed shape (which the bulk modulus also assumes), from the cell's pressure. The strain energy is roughly what that swelling would take off the solution energy, and hasn't been taken off. A route's highest saddle includes the making of any vacancy, and so is its activation energy in equilibrium, along its easiest direction. Routes and sites that aren't listed aren't compared, and may be lower.", "known_errors": "These solution energies haven't been checked against measurements. In compounds, activation energies were on average 51% off the measured ones, and 9 of 10 were too high. That misses our mark for the values. In tests, a final mesh 1.6 times as dense moved 9 solution energies by 0.03 eV on average (0.9% of their size, and 0.06 eV at most). Cells of twice the size moved 15 solution energies by 0.05 eV on average (1.4% of their size, and 0.19 eV at most). VASP in our DFT code's place moved 9 solution energies by 0.01 eV on average (0.3% of their size, and 0.03 eV at most).", "doubts": ["Some of these results are doubtful; see the notes after them."], "host": {"name": "C49 TiSi₂", "structure": "ZrSi₂ type (C49)", "space_group": "Cmcm (63)", "r²SCAN lattice constants, Å": [3.527, 13.514, 3.565], "r²SCAN bulk modulus, GPa": 139, "supercell": "120 sites, at least 13.2 Å from their images", "formation energy, eV per atom": {"r²SCAN": -0.55, "PBEsol": -0.67, "RPBE": -0.52, "optB86b-vdW": -0.57}, "r²SCAN mean Bader charges, e": {"Ti": 1.25, "Si": -0.62}, "r²SCAN chemical potentials, in eV from the pure elements'": {"Ti-rich (where Si vacancies cost nothing)": {"Ti": -0.25, "Si": -0.71}, "Si-rich": {"Ti": -1.66, "Si": 0.0}}}, "sites": {"on the Ti site": {"solution energy, eV": {"against pure Ti": {"r²SCAN": 0.21, "PBEsol": 0.21, "RPBE": 0.19, "optB86b-vdW": 0.09}, "Ti-rich (where Si vacancies cost nothing)": {"r²SCAN": -0.04, "PBEsol": 0.21, "RPBE": 0.0, "optB86b-vdW": 0.09}, "Si-rich": {"r²SCAN": -1.45, "PBEsol": -1.8, "RPBE": -1.38, "optB86b-vdW": -1.61}}, "agreement": "r²SCAN, PBEsol, RPBE and optB86b-vdW put its value against pure Ti from 0.09 to 0.21 eV, a spread of 57% of r²SCAN's value.", "in r²SCAN": {"guest's nearest atoms' distances, Å": {"Si": [2.62, 2.62, 2.62, 2.62, 2.72, 2.72, 2.72, 2.72, 2.8, 2.8], "Ti": [3.29, 3.29]}, "guest's Bader charge, e": 1.36, "guest's Bader volume, Å³": 9.7, "guest's moment, μB": 0.0, "relaxation volume, Å³": 6.2, "those distances in the perfect crystal, Å": {"Si": [2.58, 2.58, 2.58, 2.58, 2.66, 2.66, 2.66, 2.66, 2.81, 2.81], "Ti": [3.31, 3.31]}, "guest's distance from the site, Å": 0.04, "largest move of a host atom, Å": 0.05, "strain energy of the fixed cell, eV": 0.01, "atoms around the guest (x y z from it, Å)": "Si 1.80 0.60 1.81; Si -1.80 0.60 1.81; Si 1.80 0.60 -1.81; Si -1.80 0.60 -1.81; Si -1.78 -2.05 0.00; Si 1.78 -2.05 0.00; Si 0.00 -2.04 1.79; Si 0.00 -2.04 -1.79; Si -1.79 2.16 0.00; Si 1.79 2.16 0.00; Ti 0.00 2.76 -1.79; Ti 0.00 2.76 1.79"}}, "on the Si site": {"solution energy, eV": {"against pure Si": {"r²SCAN": 0.63, "PBEsol": 0.82, "RPBE": 0.66, "optB86b-vdW": 0.57}, "Ti-rich (where Si vacancies cost nothing)": {"r²SCAN": -0.08, "PBEsol": -0.19, "RPBE": -0.03, "optB86b-vdW": -0.28}, "Si-rich": {"r²SCAN": 0.63, "PBEsol": 0.82, "RPBE": 0.66, "optB86b-vdW": 0.57}}, "agreement": "r²SCAN, PBEsol, RPBE and optB86b-vdW put its value against pure Si from 0.57 to 0.82 eV, a spread of 40% of r²SCAN's value.", "in r²SCAN": {"guest's nearest atoms' distances, Å": {"Si": [2.66, 2.66, 2.69, 2.69, 2.71, 2.72], "Ti": [2.7, 2.7, 2.7, 2.7, 3.27, 3.27]}, "guest's Bader charge, e": 1.22, "guest's Bader volume, Å³": 10.3, "guest's moment, μB": 0.0, "relaxation volume, Å³": 11.5, "those distances in the perfect crystal, Å": {"Si": [2.38, 2.38], "Ti": [2.58, 2.58, 2.58, 2.58, 2.81, 2.81]}, "guest's distance from the site, Å": 0.58, "largest move of a host atom, Å": 0.2, "strain energy of the fixed cell, eV": 0.03, "atoms around the guest (x y z from it, Å)": "Si 0.00 2.01 1.74; Si 0.00 2.01 -1.74; Si 1.82 -1.97 0.00; Si -1.82 -1.97 0.00; Ti 1.86 0.00 1.95; Ti -1.86 0.00 1.95; Ti -1.86 0.00 -1.95; Ti 1.86 0.00 -1.95; Si 0.00 -1.98 1.85; Si 0.00 -1.98 -1.86; Ti -1.77 2.75 0.00; Ti 1.77 2.75 0.00", "each Wyckoff site's energy over the lowest, with the quicker settings, eV": [["4c", 0.0], ["4c", 0.5]]}}}, "compared": {"Ti-rich (where Si vacancies cost nothing)": {"lowest of these sites": {"r²SCAN": "Si site", "PBEsol": "Si site", "RPBE": "Si site", "optB86b-vdW": "Si site"}, "each route's highest saddle over the guest on its lowest site, eV": {"by Ti vacancies": {"r²SCAN": 7.96, "PBEsol": 8.36, "RPBE": 7.19, "optB86b-vdW": 8.09}}}, "Si-rich": {"lowest of these sites": {"r²SCAN": "Ti site", "PBEsol": "Ti site", "RPBE": "Ti site", "optB86b-vdW": "Ti site"}, "each route's highest saddle over the guest on its lowest site, eV": {"by Ti vacancies": {"PBEsol": 5.95, "RPBE": 5.78, "optB86b-vdW": 6.02}}}}, "notes_on_the_results": {"doubts": ["The route by Ti vacancies has doubts, which its own record lists."]}, "run_times": ["r²SCAN relaxation of the perfect supercell, in our DFT code (120 atoms): 64 s on 16 vCPUs (AMD EPYC).", "r²SCAN single points at the full cutoff, on the fine mesh with a search for lower electronic states, and on the coarse mesh, in our DFT code, 3 runs (120 atoms): 28 to 33 s each on one H100.", "single points in PBEsol, RPBE, optB86b-vdW, in our DFT code, 3 runs (120 atoms): 12 to 15 s each on one H100.", "relaxations of a reference crystal or molecule in each functional, in our DFT code, 8 runs (2 to 8 atoms): 5 to 69 s each on 8 vCPUs (AMD EPYC).", "a search for single sites' forms with the learned potential PET-OMat-S 1.0, which only proposes structures, 2 runs (120 atoms): 46 to 103 s each on 4 vCPUs (AMD EPYC).", "r²SCAN relaxations of one site, in our DFT code, 2 runs (120 atoms): 74 to 187 s each on 8 vCPUs (AMD EPYC 9755)."]}